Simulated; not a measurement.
{"material": "amorphous C₅₄H₄₆ at 2.159 g/cm³", "family": "covalent amorphous films", "design": {"base": "C", "second": "H", "second_percent": 46, "third": null, "third_percent": 0, "fourth": null, "fourth_percent": 0, "packing": 92}, "nominal_atomic_percent": {"C": 54.0, "H": 46.0}, "method": "One cell of this glass, which learned potentials quenched from the melt and DFT then relaxed. One cell's values scatter about the glass's. Springs hindered gas molecules from forming while it was hot, and where there is Si they also hinder any O from bonding to C or H. The density is an input. So fast a quench leaves far more dangling bonds than a real film has, and the composition may really crystallise or unmix. VASP then calculated the cells in r²SCAN+rVV10 at one k-point, without spin. A cell counts as relaxed if no force is over 0.15 eV/Å. A learned potential proposes how the ions follow a strain or a field, and directions in which it slides are pinned. That can leave one cell's modulus a fifth too high. The moduli are Voigt's averages, an upper bound. Neighbours are counted within 0.4 Å of the sum of their covalent radii but not across four-membered rings, and their means are over the atoms other than hydrogen. The mean bond length averages each kind of bond's median, and leaves out bonds to hydrogen. The formation energy is from the elements' crystals and molecules, whose runs had their own cutoff and k-meshes, with no correction. The electrons' responses are plain r²SCAN's. The spectrum is of independent electrons on a finer mesh, with the empty bands raised by HSE06's shift. The index is at 633 nm, from ε∞ in a finite field, with that spectrum's dispersion. A defect's absorption can pull a cell's index below √ε∞.", "check_against_measurements": {"summary": "Against measurements on deposited films, at their measured densities, this method's mean error, and its root-mean-square error in a change, were: Young's modulus 15% high and 31% (9 cases, and 4 with no value); index 31% high and 76% (10 cases, and 7 with no value); dielectric constant κ 4% low and 23% (13 cases, and 1 with no value). Over amorphous materials of all sorts, they were 1% high and 2% for 50 bond lengths, and 1% high and 13% for 53 coordination numbers. The index did no better than predicting no change. No formation energy or thermal conductivity was compared.", "properties": {"Young's modulus": {"bar": "missed, with an error in a change of 31%, against a bar of 22% and 143% for predicting no change", "least_change_taken_as_resolved": "37%"}, "dielectric constant κ": {"bar": "missed, with an error in a change of 23%, against a bar of 15% and 40% for predicting no change", "least_change_taken_as_resolved": "27%"}, "mean bond length": {"bar": "missed, with an error in a change of 2.7% among films, against a bar of 2% and 22% for predicting no change", "least_change_taken_as_resolved": "4%"}, "mean coordination number": {"bar": "missed, with an error in a change of 13% (15% among films), against a bar of 10% and 69% for predicting no change", "least_change_taken_as_resolved": "17%"}}, "failed": {"refractive index": "an error in a change of 76%, against a bar of 3.5% and 18% for predicting no change"}}, "atoms_in_the_cell": {"C": 80, "H": 68}, "density_g_per_cm3": 2.159, "youngs_modulus_gpa": 265.776, "mean_coordination": 3.625, "mean_bond_length_angstrom": 1.497, "formation_energy_ev_per_atom": 0.131, "pressure_gpa": 18.175, "bulk_modulus_gpa": 187.297, "shear_modulus_gpa": 105.175, "hse06_gap_between_levels_at_gamma_ev": 1.775, "failures": ["It gave no response to a field. Its ε∞ was very uneven or far too large, as a level in the gap can make it, and is left out."], "structure_from_the_learned_potential": {"cubic_cell_side_angstrom": 9.251, "positions_angstrom": {"C": [[7.013, 0.665, 4.546], [3.628, 0.124, 2.353], [2.285, 6.965, 4.671], [7.504, 6.404, 1.1], [6.174, 3.689, 6.023], [2.968, 1.261, 4.424], [8.54, 4.149, 2.121], [1.04, 4.911, 3.563], [9.137, 7.63, 5.25], [1.145, 0.027, 8.196], [6.288, 5.145, 8.073], [2.323, 7.983, 3.792], [6.373, 5.059, 6.506], [2.555, 4.234, 0.783], [4.333, 7.101, 2.697], [4.545, 3.516, 3.713], [6.437, 8.751, 3.843], [3.416, 3.571, 4.619], [6.706, 0.376, 8.378], [8.453, 4.905, 5.157], [5.224, 2.804, 6.646], [4.543, 8.577, 6.077], [8.167, 3.591, 4.783], [6.267, 6.207, 1.638], [5.69, 3.962, 8.84], [4.828, 7.608, 7.17], [4.777, 3.162, 7.985], [1.481, 1.417, 7.668], [1.153, 8.721, 3.459], [1.369, 0.564, 2.704], [2.024, 8.261, 7.53], [4.932, 4.31, 0.871], [3.31, 5.991, 4.548], [8.991, 8.901, 8.062], [7.582, 5.692, 5.869], [0.671, 1.589, 6.378], [3.618, 2.653, 8.39], [0.679, 6.84, 8.995], [0.496, 3.688, 2.98], [3.714, 5.137, 0.477], [2.966, 1.608, 7.582], [0.703, 0.879, 1.428], [5.373, 7.279, 1.743], [5.138, 4.839, 3.353], [8.687, 7.534, 8.506], [3.456, 8.171, 2.934], [6.387, 1.97, 4.262], [4.368, 2.994, 1.37], [9.172, 8.037, 3.784], [1.419, 9.139, 0.452], [8.471, 0.864, 1.533], [4.699, 0.464, 1.41], [1.216, 7.682, 0.87], [3.173, 2.845, 0.522], [7.703, 7.16, 5.591], [1.37, 5.937, 6.736], [8.059, 0.538, 7.754], [8.699, 5.488, 1.384], [1.11, 2.697, 5.372], [0.275, 5.432, 0.129], [5.789, 4.855, 1.983], [2.526, 4.93, 6.539], [0.432, 5.44, 4.62], [5.4, 2.305, 3.383], [3.105, 4.817, 5.21], [2.715, 1.128, 2.924], [4.216, 5.991, 3.482], [1.702, 6.846, 7.893], [2.506, 2.549, 4.861], [1.264, 4.315, 0.07], [6.902, 3.108, 5.037], [6.61, 8.514, 0.152], [1.016, 6.576, 5.377], [7.581, 7.507, 0.227], [8.497, 1.725, 6.952], [5.268, 1.883, 1.887], [6.721, 7.365, 4.425], [0.031, 2.848, 4.188], [5.583, 8.508, 1.098], [8.348, 2.996, 7.72]], "H": [[7.351, 3.345, 7.566], [8.174, 3.355, 1.475], [7.064, 6.715, 3.626], [4.618, 7.966, 8.174], [3.943, 3.334, 2.396], [3.36, 5.27, 7.152], [8.353, 6.948, 7.647], [2.04, 8.409, 6.46], [6.756, 8.782, 2.813], [3.804, 5.339, 8.672], [6.513, 3.319, 9.161], [2.479, 0.104, 0.558], [9.028, 1.859, 3.849], [5.633, 1.791, 6.638], [4.408, 8.066, 5.142], [9.009, 3.763, 7.344], [5.335, 0.041, 5.946], [8.098, 9.117, 1.657], [7.81, 4.299, 2.903], [5.787, 6.942, 4.758], [2.787, 2.101, 2.496], [2.513, 2.043, 0.782], [2.326, 3.953, 6.947], [5.872, 7.348, 7.18], [1.237, 3.143, 2.423], [6.59, 4.149, 2.014], [6.273, 1.959, 1.476], [2.468, 0.466, 4.948], [9.086, 7.108, 3.231], [4.286, 0.758, 0.437], [8.504, 2.88, 8.784], [7.291, 5.29, 8.426], [3.015, 8.44, 7.896], [0.507, 7.667, 1.674], [0.97, 1.879, 1.118], [0.039, 6.06, 2.092], [0.486, 5.372, 7.011], [7.812, 1.817, 6.137], [5.757, 6.034, 8.366], [6.888, 0.508, 5.618], [0.73, 0.665, 5.813], [0.087, 8.487, 5.873], [3.234, 1.714, 6.546], [1.085, 2.133, 8.374], [2.594, 6.457, 8.357], [4.034, 1.169, 4.592], [8.148, 1.456, 2.381], [8.027, 1.286, 0.648], [5.372, 8.906, 3.805], [4.245, 6.706, 7.033], [3.486, 0.709, 7.905], [8.349, 8.626, 3.479], [1.456, 4.088, 8.289], [1.854, 5.422, 3.084], [5.901, 0.253, 7.661], [1.014, 3.639, 5.879], [6.435, 1.322, 8.857], [0.708, 3.449, 0.411], [8.828, 5.144, 8.599], [4.361, 2.722, 5.997], [2.416, 4.307, 1.852], [5.975, 5.009, 4.041], [3.638, 6.085, 0.98], [3.654, 9.135, 6.239], [8.091, 0.722, 4.47], [5.487, 5.598, 6.14], [2.135, 7.249, 1.255], [7.355, 7.776, 6.415]]}}, "structure_relaxed_by_dft": {"cubic_cell_side_angstrom": 9.251, "positions_angstrom": {"C": [[7.137, 0.595, 4.511], [3.607, 0.13, 2.351], [2.278, 6.989, 4.715], [7.455, 6.38, 1.072], [5.848, 3.697, 5.586], [3.001, 1.281, 4.393], [8.503, 4.134, 2.156], [1.022, 4.912, 3.587], [9.107, 7.609, 5.239], [1.137, 0.018, 8.214], [6.183, 5.107, 7.897], [2.321, 8.018, 3.851], [6.188, 5.055, 6.287], [2.53, 4.232, 0.737], [4.298, 7.098, 2.71], [4.899, 3.6, 4.212], [6.484, 8.736, 3.802], [3.481, 3.589, 4.759], [6.693, 0.385, 8.386], [8.448, 4.893, 5.202], [5.377, 2.663, 6.625], [4.562, 8.612, 6.043], [8.215, 3.523, 4.867], [6.218, 6.204, 1.617], [5.684, 3.948, 8.791], [4.816, 7.654, 7.151], [4.817, 3.096, 7.929], [1.487, 1.405, 7.702], [1.13, 8.721, 3.474], [1.32, 0.572, 2.732], [2.019, 8.254, 7.563], [4.914, 4.315, 0.848], [3.304, 6.001, 4.587], [8.977, 8.896, 8.066], [7.509, 5.662, 5.794], [0.695, 1.586, 6.404], [3.658, 2.613, 8.37], [0.634, 6.837, 9.017], [0.478, 3.691, 3.004], [3.693, 5.14, 0.438], [2.978, 1.557, 7.61], [0.663, 0.897, 1.446], [5.33, 7.283, 1.734], [5.206, 4.897, 3.403], [8.657, 7.526, 8.492], [3.443, 8.188, 2.955], [6.541, 1.899, 4.224], [4.317, 3.039, 1.458], [9.186, 7.949, 3.75], [1.371, 9.133, 0.478], [8.424, 0.926, 1.543], [4.703, 0.492, 1.445], [1.124, 7.685, 0.909], [3.177, 2.849, 0.503], [7.665, 7.145, 5.565], [1.348, 5.948, 6.776], [8.062, 0.553, 7.787], [8.649, 5.468, 1.383], [1.152, 2.697, 5.396], [0.222, 5.42, 0.126], [5.753, 4.85, 1.978], [2.513, 4.966, 6.599], [0.437, 5.426, 4.665], [5.486, 2.307, 3.481], [3.109, 4.855, 5.285], [2.678, 1.131, 2.916], [4.209, 5.993, 3.504], [1.678, 6.846, 7.943], [2.587, 2.577, 4.898], [1.218, 4.303, 0.053], [6.992, 3.04, 4.973], [6.583, 8.514, 0.148], [1.003, 6.579, 5.413], [7.531, 7.485, 0.194], [8.515, 1.732, 6.981], [5.252, 1.933, 1.981], [6.725, 7.366, 4.389], [0.097, 2.823, 4.232], [5.561, 8.519, 1.11], [8.365, 3.046, 7.683]], "H": [[7.453, 3.523, 7.397], [8.133, 3.325, 1.528], [7.087, 6.716, 3.6], [4.635, 8.048, 8.15], [3.837, 3.415, 2.356], [3.354, 5.321, 7.193], [8.359, 6.947, 7.609], [2.01, 8.393, 6.487], [6.795, 8.748, 2.768], [3.794, 5.324, 8.631], [6.546, 3.351, 9.104], [2.439, 0.077, 0.598], [9.102, 1.832, 3.891], [6.238, 2.047, 6.869], [4.488, 8.099, 5.101], [9.157, 3.717, 7.394], [5.333, 0.113, 5.958], [8.016, 9.185, 1.603], [7.779, 4.306, 2.942], [5.774, 6.969, 4.698], [2.746, 2.102, 2.476], [2.509, 2.042, 0.745], [2.35, 3.984, 7.011], [5.848, 7.342, 7.154], [1.22, 3.166, 2.422], [6.567, 4.159, 1.981], [6.238, 2.042, 1.523], [2.508, 0.488, 4.936], [9.229, 6.984, 3.263], [4.314, 0.82, 0.473], [8.381, 2.947, 8.763], [7.193, 5.361, 8.184], [3.018, 8.425, 7.907], [0.337, 7.715, 1.643], [0.958, 1.894, 1.139], [9.229, 6.055, 2.09], [0.469, 5.37, 7.039], [7.847, 1.76, 6.148], [5.597, 5.966, 8.188], [6.979, 0.44, 5.582], [0.754, 0.657, 5.838], [0.033, 8.486, 5.85], [3.245, 1.624, 6.573], [1.102, 2.13, 8.41], [2.556, 6.448, 8.425], [4.07, 1.152, 4.514], [8.115, 1.478, 2.425], [7.992, 1.414, 0.682], [5.426, 8.953, 3.775], [4.183, 6.781, 7.032], [3.467, 0.655, 7.971], [8.336, 8.434, 3.339], [1.39, 4.08, 8.268], [1.859, 5.404, 3.121], [5.909, 0.253, 7.645], [1.057, 3.638, 5.907], [6.408, 1.329, 8.868], [0.669, 3.437, 0.414], [8.767, 5.136, 8.595], [4.711, 1.987, 6.115], [2.38, 4.317, 1.808], [6.095, 5.26, 3.923], [3.607, 6.104, 0.92], [3.635, 9.121, 6.176], [8.217, 0.586, 4.432], [5.39, 5.737, 6.0], [2.001, 7.244, 1.387], [7.316, 7.755, 6.399]]}}, "run_times": ["melt and quenches on learned NEPs in LAMMPS, and an anneal on PET-MAD-S 1.6, 6 runs (147 to 148 atoms): 5,894 to 9,495 s each on 4 vCPUs (AMD EPYC, Intel Xeon).", "r²SCAN+rVV10 relaxation in VASP, 6 runs (147 to 148 atoms): 418 to 875 s each on 16 vCPUs (AMD EPYC, Intel Xeon).", "r²SCAN response to a field in VASP (148 atoms): 528 s on 16 vCPUs (Intel Xeon).", "r²SCAN+rVV10 force constants in VASP (148 atoms): 460 s on 16 vCPUs (AMD EPYC).", "r²SCAN+rVV10 elastic constants in VASP, 6 runs (147 to 148 atoms): 495 to 913 s each on 16 vCPUs (AMD EPYC, Intel Xeon).", "HSE06 levels in VASP, 4 runs (147 to 148 atoms): 58 to 386 s each on 16 vCPUs (AMD EPYC).", "r²SCAN optical spectrum in VASP, 4 runs (147 to 148 atoms): 397 to 686 s each on 16 vCPUs (AMD EPYC, Intel Xeon).", "r²SCAN response to a field in VASP, with no result, 3 runs: 86 to 2,700 s each on 16 vCPUs (AMD EPYC, Intel Xeon)."]}